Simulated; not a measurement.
{"formula": "Cr2Se3", "space_group": "P-1", "property": "orbital make-up of the electronic states", "method": {"name": "r²SCAN, with Löwdin's projections of the states", "program": "our DFT code", "known_error": "In our tests on 61 crystals, our DFT code and VASP agreed within 0.05 eV on a centre and 1 point on a share nine times in ten, but another choice of orbitals often changes a share by 10 to 60% of itself, and typically moves a centre by 0.1 eV, or by 0.3 for an early metal's d and 0.7 for a metal's p."}, "notes": ["Our DFT code projects the states on free atoms' orbitals, made orthogonal by Löwdin's method, and our own script averages over energy, so counts and shares are approximate.", "A shell's centre is the mean energy of the middle 80% of its filled states, over all its element's atoms, and its marks are the means around their 10% and 90% points. Its count includes its share of the bonds, so a formally empty shell has one too.", "Energies are from the Fermi level, and states are counted down to −17 eV. A shell may have gaps between its marks, so its centre is a mean and needn't be a level. Weight in a distant band can pull a mark far out, and the centre too.", "Densities of states are of both spins, and are converged to about 5%, except beside narrow peaks and in dips. Those at the Fermi level are averaged over about 0.1 eV, so beside a steep edge they take in its tail.", "The rest of the states lies in shells that aren't named, such as most elements' outer s, or in no orbital, as between the atoms. Most metals' empty p shells aren't projected on, so their neighbours' counts and shares take in part of that weight.", "These states are calculated without spin–orbit coupling, which would split Se 4p.", "The remaining notes are on the crystal's structure and ground state.", "Without a U, r²SCAN can turn an insulating sulfide or selenide with moments into a metal, as r²SCAN did GaV₄S₈ in our tests, though most such metals had no gap in HSE06 either.", "r²SCAN can give a metal moments that are too large, or that the real one lacks, and can choose the wrong order.", "r²SCAN's large moments on Cr made several metals' volumes over 5% too large in our tests."], "caution": "The crystal's structure or ground state is in some doubt; see the notes after the results.", "values": {"filled_shells": {"Cr 3d": {"electrons_per_atom": 4.7, "centre_eV": -2.34, "lower_mark_eV": -4.9, "upper_mark_eV": -1.0}, "Se 4p": {"electrons_per_atom": 4.6, "centre_eV": -3.1, "lower_mark_eV": -5.1, "upper_mark_eV": -1.0}}, "states_at_the_fermi_level_per_eV_per_atom": 0.15, "mean_states_per_eV_per_atom_in_ranges_from_the_fermi_level": {"−1.5 to 0 eV": 0.64, "−0.3 to 0 eV": 0.23, "0 to 0.3 eV": 0.1, "0 to 1.5 eV": 0.23}, "shares_at_the_fermi_level_percent": {"Se 4p": 54, "Cr 3d": 40, "the rest": 5}, "states_at_the_fermi_level_per_eV_per_atom_of_its_element": {"Cr 3d": 0.15, "Se 4p": 0.14}}, "structure": {"cell": {"a": 6.913, "b": 7.306, "c": 8.624, "alpha": 90.61, "beta": 104, "gamma": 105.01}, "sites": [["Cr", "2i", 0.0106, 0.2593, 0.4823], ["Cr", "2i", 0.3103, 0.0658, 0.8412], ["Cr", "2i", 0.3231, 0.5928, 0.8271], ["Cr", "2i", 0.3294, 0.8269, 0.325], ["Se", "2i", 0.0508, 0.7584, 0.8111], ["Se", "2i", 0.0575, 0.2688, 0.7911], ["Se", "2i", 0.2752, 0.0624, 0.5291], ["Se", "2i", 0.271, 0.5745, 0.5262], ["Se", "2i", 0.3984, 0.0942, 0.1403], ["Se", "2i", 0.4118, 0.6108, 0.1331]], "relaxed_in": "r²SCAN", "starting_structure": "a calculated one from the Alexandria database"}, "ground_state": {"method": "r²SCAN", "program": "our DFT code", "energy_above_hull_meV_per_atom": 12, "magnetic_order": "ferromagnetic"}, "notes_on_the_results": {"notes": ["Within 1.5 eV of the Fermi level the density of states, per eV and atom and averaged over about 0.1 eV, is highest (1.20) at −1.45 eV. Within 1.5 eV of the Fermi level it is lowest (0.096) at +0.15 eV.", "The remaining notes are on the crystal's structure and ground state.", "The crystal lies 12 meV per atom above another structure of this formula, a measured one (COD 1527062) in space group R-3."]}, "run_times": {"this_property": ["Our DFT code, r²SCAN single point with density of states (20 atoms, 150 k-points, 800-point k-mesh for the density of states, spin-polarised): 9.7 min on 16 vCPUs (Intel Xeon)."]}}